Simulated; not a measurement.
{"formula": "Cs3Np3SnS8", "space_group": "R-3m", "property": "orbital make-up of the electronic states", "method": {"name": "r²SCAN+rVV10, with Löwdin's projections of the states", "program": "our DFT code", "known_error": "In our tests on 61 crystals, our DFT code and VASP agreed within 0.05 eV on a centre and 1 point on a share nine times in ten, but another choice of orbitals often changes a share by 10 to 60% of itself, and typically moves a centre by 0.1 eV, or by 0.3 for an early metal's d and 0.7 for a metal's p."}, "notes": ["Our DFT code projects the states on free atoms' orbitals, made orthogonal by Löwdin's method, and our own script averages over energy, so counts and shares are approximate.", "A shell's centre is the mean energy of the middle 80% of its filled states, over all its element's atoms, and its marks are the means around their 10% and 90% points. Its count includes its share of the bonds, so a formally empty shell has one too.", "In reality the 5f states of Np are much changed by spin–orbit coupling and by correlation, which are left out, so their figures are only a rough guide.", "Densities of states are of both spins, and are converged to about 5%, except beside narrow peaks and in dips. Those at the Fermi level are averaged over about 0.1 eV, so beside a steep edge they take in its tail.", "The empty d shell of Cs isn't projected on, though those of Ca, Sr and Ba are. So the other atoms' figures take in part of that weight, and can read up to about a fifth higher than they would beside one of those three.", "The rest of the states lies in shells that aren't named, such as most elements' outer s, or in no orbital, as between the atoms. Most metals' empty p shells aren't projected on, so their neighbours' counts and shares take in part of that weight.", "The d shell of Np is wide enough to take in part of the neighbours' states, so its weight in the filled states and at the Fermi level can be too high.", "These states are calculated without spin–orbit coupling, which would split Cs 5p and Sn 5p.", "The remaining notes are on the crystal's structure and ground state.", "A partly filled 5f shell has several states in r²SCAN, and a calculation can end in one that is up to 0.1 eV per atom above the lowest, with another gap and another ranking of the magnetic orders.", "The ground state's moments on neptunium are the spins alone, without the orbital moments that spin–orbit coupling brings. The real moments on neptunium, and their order, may be quite different, or they may vanish.", "r²SCAN puts the filled 5f levels of neptunium too high and the empty ones too low, which can close a gap.", "r²SCAN+rVV10 can give a metal moments that are too large, or that the real one lacks, and can choose the wrong order."], "caution": "The crystal's structure or ground state is in some doubt; see the notes after the results.", "structure": {"cell": {"a": 8.18, "c": 24.239}, "sites": [["Cs", "9d", 0.5, 0, 0.5], ["Np", "9e", 0.5, 0, 0], ["Sn", "3a", 0, 0, 0], ["S", "6c", 0, 0, 0.2724], ["S", "18h", 0.17, 0.83, 0.6078]], "relaxed_in": "r²SCAN+rVV10", "starting_structure": "a calculated one from the Alexandria database"}, "values": {"filled_shells": {"Cs 5p": {"electrons_per_atom": 6.0, "centre_eV": -9.43, "lower_mark_eV": -9.9, "upper_mark_eV": -9.2}, "Np 6d": {"electrons_per_atom": 2.0, "centre_eV": null, "lower_mark_eV": null, "upper_mark_eV": -1.9}, "Np 5f": {"electrons_per_atom": 4.1, "centre_eV": -0.93, "lower_mark_eV": -2.5, "upper_mark_eV": -0.4}, "Sn 5s": {"electrons_per_atom": 1.5, "centre_eV": -6.42, "lower_mark_eV": -11.7, "upper_mark_eV": -0.5}, "Sn 5p": {"electrons_per_atom": 1.8, "centre_eV": null, "lower_mark_eV": null, "upper_mark_eV": -3.5}, "S 3p": {"electrons_per_atom": 4.7, "centre_eV": -3.05, "lower_mark_eV": -4.4, "upper_mark_eV": -2.1}}, "states_at_the_fermi_level_per_eV_per_atom": 0.32, "mean_states_per_eV_per_atom_in_ranges_from_the_fermi_level": {"−1.5 to 0 eV": 0.53, "−0.3 to 0 eV": 0.27, "0 to 0.3 eV": 0.34, "0 to 1.5 eV": 0.42}, "shares_at_the_fermi_level_percent": {"Np 5f": 45, "S 3p": 30, "Sn 5s": 11, "Np 6d": 9, "the rest": 3}, "states_at_the_fermi_level_per_eV_per_atom_of_its_element": {"Np 6d": 0.15, "Np 5f": 0.72, "Sn 5s": 0.55, "Sn 5p": 0.018, "S 3p": 0.18}}, "ground_state": {"method": "r²SCAN+rVV10", "program": "our DFT code", "energy_above_hull_meV_per_atom": 52, "magnetic_order": "antiferromagnetic", "kind_of_order_is_decided_in_this_method": false}, "notes_on_the_results": {"notes": ["Part of Np 6d lies far down, among the s bands, which pull its lower mark down to −12.9 eV, and can pull its centre too, which comes out at −4.89 eV, so neither is given as a value.", "Part of Sn 5p lies far down, among the s bands, which pull its lower mark down to −12.9 eV, and can pull its centre too, which comes out at −5.82 eV, so neither is given as a value.", "Energies are from the Fermi level, and states are counted down to −12 eV, or −17 for Cs 5p, Np 6d, Sn 5s, Sn 5p and S 3p. A shell may have gaps between its marks, so its centre is a mean and needn't be a level. Weight in a distant band can pull a mark far out, and the centre too.", "Within 1.5 eV of the Fermi level the density of states, per eV and atom and averaged over about 0.1 eV, is highest (1.94) at +1.25 eV. It stays above half of that from +1.12 to +1.38 eV. Unaveraged, it is under 0.002, as in a gap or a very light band, from about −1.98 to −1.08 eV.", "The remaining notes are on the crystal's structure and ground state.", "The magnetic order is undecided, since the lowest states are too close to rank with confidence.", "Spin–orbit coupling takes the ground state's density of states at the Fermi level from 0.32 to 0.41 per eV per atom."]}, "run_times": {"this_property": ["Our DFT code, r²SCAN+rVV10 single point with density of states (30 atoms, 5×5×5 k-mesh, 10×10×10 k-mesh for the density of states, spin-polarised): 3.9 min on 16 vCPUs (AMD EPYC)."]}}